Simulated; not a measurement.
{"formula": "Pd9GaSb2", "space_group": "P4/mmm", "property": "Mössbauer parameters", "of": {"nucleus": "121Sb"}, "method": {"name": "r²SCAN", "program": "dft", "known_error": "In our tests its isomer shifts missed 16 measured ones by 0.5 mm/s on average, and its quadrupole couplings missed 83 measured ones of various elements, three of them Sb's, by 10% in the median."}, "notes": ["The parameters are for atoms at rest. Velocities are for the γ ray of 37.13 keV. The coupling is eQVzz, for the ground level's tabulated quadrupole moment Q of −543 mb (Stone, IAEA, INDC(NDS)-0833, 2021).", "The isomer shift is against InSb, from the density at the nucleus by a straight line that is fitted to the measured shifts of 16 sites. In our tests that line put InSb itself at +0.47 mm/s, and not at zero. How well it ranks similar crystals hasn't been tested.", "Spin–orbit coupling is left out, which can move the gradients at and beside Sb. In our tests it moved some heavy elements' by next to nothing, and Bi's in Bi₂Se₃ by over half."], "caution": "Some of these results are doubtful; see the notes after them.", "values": {"sites": {"Sb": {"isomer_shift_mm_per_s": 0.45, "quadrupole_coupling_mm_per_s": -0.97, "Vzz_1e21_V_per_m2": 2.22, "asymmetry": 0, "Vzz_axis": "along c"}}}, "structure": {"cell": {"a": 3.986, "c": 11.855}, "sites": [["Pd", "1a", 0, 0, 0], ["Pd", "2e", 0, 0.5, 0.5], ["Pd", "2g", 0, 0, 0.3322], ["Pd", "4i", 0, 0.5, 0.16], ["Ga", "1c", 0.5, 0.5, 0], ["Sb", "2h", 0.5, 0.5, 0.3252]], "relaxed_in": "r²SCAN", "starting_structure": "a calculated one from the Alexandria database"}, "ground_state": {"method": "r²SCAN", "program": "dft", "energy_above_hull_meV_per_atom": 36, "magnetic_order": "none"}, "notes_on_the_results": {"notes": ["At Sb, a coarser mesh of k-points changes the quadrupole coupling by 0.17 mm/s.", "By Löwdin's projections, Sb's valence shell holds 1.62 s and 3.08 p electrons, of which the p orbital along the axis of Vzz holds 1.01 electrons, and the two across it 1.04 each on average. These counts move charge from anions to cations, so they compare only between sites with like neighbours, and to about 0.03 electron. In our tests an imbalance of under 0.2 electron followed the gradient poorly. In a few test crystals an s electron was worth about −19 mm/s of shift, and a p electron +1."]}, "run_times": {"this_property": ["r²SCAN single point with electric field gradients (12 atoms, 968 k-points): 11 s on 16 vCPUs (AMD EPYC).", "r²SCAN single point with electric field gradients (12 atoms, 486 k-points): 29 s on 4 vCPUs (AMD EPYC).", "r²SCAN single point (12 atoms, 486 k-points): 39 s on 4 vCPUs (AMD EPYC).", "Together these used 7.5 vCPU-minutes."]}}